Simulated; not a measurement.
{"formula": "BaNiN3", "space_group": "C2/m", "property": "refractive index and optical absorption", "method": {"name": "r²SCAN by independent particles, moved to HSE06's gap, without excitons, local fields, phonons or spin–orbit coupling", "program": "dft"}, "notes": ["The onsets share the error of HSE06's gap. In our tests on eight compounds of Cr, Fe, Co or Ni without moments, HSE06's gap was always wider than the measured one, by 0.5 to 2.3 eV, about as much as it lay above plain r²SCAN's.", "Coordinates of k are in the reciprocal axes of the conventional cell."], "caution": "Some of these results are doubtful; see the notes after them.", "values": {"refractive_index_at_long_wavelengths": 2.52, "electronic_permittivity": 6.34, "refractive_index_at_589_nm": 3.21, "refractive_index_at_589_nm_by_polarisation": {"along b": 2.2, "at 9° from a": 3.21, "nearly perpendicular to the ab plane": 3.98}, "birefringence_at_long_wavelengths": 1.185, "birefringence_at_589_nm": 1.779, "abbe_number": null, "onset_of_direct_absorption_at_1_per_μm_eV": 1.88, "onset_above_band_gap_eV": 0.21, "onset_of_direct_absorption_at_10_per_μm_eV": 2.17, "direct_absorption_at_589_nm_per_μm": 3.4, "efficiency_of_an_ideal_solar_cell_0.5_μm_thick_by_direct_absorption_percent": 20.8}, "structure": {"cell": {"a": 11.519, "b": 4.411, "c": 7.71, "beta": 101.69}, "sites": [["Ba", "4i", 0.1726, 0, 0.2976], ["Ni", "4i", 0.4647, 0, 0.3572], ["N", "4i", 0.3549, 0, 0.9935], ["N", "4i", 0.3755, 0, 0.5303], ["N", "4i", 0.4014, 0, 0.1404]], "relaxed_in": "r²SCAN", "starting_structure": "a calculated one from the Alexandria database"}, "ground_state": {"method": "r²SCAN", "program": "dft", "energy_above_hull_meV_per_atom": 55, "magnetic_order": "none"}, "notes_on_the_results": {"notes": ["The shift to HSE06's gap, of 1.24 eV, is probably set by d or f levels. It would then be false for the other transitions, and this spectrum far from the real one.", "Every transition is moved up by 1.24 eV, which makes the least direct gap 1.86 eV, as in HSE06. The band gap in HSE06 is 1.67 eV, and without phonons nothing is absorbed between the two.", "The transition across r²SCAN's least direct gap, at a point near k = (1.03, 0, −0.22), is weak: its Kane energy 2|p|²/m is 0.01 eV, as a mean over polarisations. The first transition at that point whose mean Kane energy is 1 eV or more lies 1.51 eV higher.", "Some polarisation reaches 1 per μm at 1.86 eV, and at 2.12 eV all of them do, a spread of 0.26 eV. The first polarisation lies along b and the last nearly perpendicular to the ab plane, 90° apart.", "Up to 9 eV, the mean ε₂, smoothed, has 6 peaks, of which the lowest in energy and the most prominent are 5.0 at 2.5 eV, 9.8 at 3.2 eV, 8.6 at 4.0 eV and 8.9 at 4.7 eV.", "Light of 589 nm lies above the direct gap, so the index there is the real part of a complex one, which we haven't tested and which can change fast with the wavelength. The mean index doesn't rise from 656 nm to 486, where it is 2.98 and 2.93, so it has no Abbe number.", "Sunlight (AM1.5G) offers 23.5 mA/cm² above the band gap of 1.67 eV, of which a film 500 nm thick on a mirror, with no reflection at its front, absorbs 16.7 by direct transitions. With only the radiative loss of a perfect absorber with that gap, a film's efficiency would be 20.8%. That is as uncertain as the absorption near the edge.", "The shift exceeds the gap that it corrects, so the strength of the absorption near the edge is uncertain.", "The remaining notes are on the crystal's structure and ground state.", "At its size, the gap in r²SCAN is typically 20 to 40% too narrow, by our tests, and can be under half the real one."], "on_the_method": {"known_error": "In our test on pyrite, in which so large a shift was set by d levels, this method put the edge of absorption over 1 eV too high."}}, "run_times": {"this_property": ["HSE06 single point with band energies (10 atoms, 72 k-points, bands at 8 k-points): 24 s on 16 vCPUs (AMD EPYC).", "r²SCAN single point with independent-particle optics, 2 runs (10 atoms, 192 k-points): 30 s (1 k-point for the optics, 35 empty bands) and 8.1 min (58 empty bands) on 4 vCPUs (AMD EPYC).", "Together these used 41 vCPU-minutes."]}}